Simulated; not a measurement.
{"formula": "Bi4Ge3O12", "space_group": "I-43d", "property": "point defect", "of": {"defect": "O vacancy"}, "method": {"name": "HSE06 supercell at one k-point, with the atoms held where r²SCAN left them after a search in PBEsol, and corrected for its size", "program": "VASP 6.6.1, with our DFT code for the band gap and the permittivities, and pydefect 0.10.1 for the correction", "known_error": "Seven anion vacancies' levels were 0.5 eV from measured ones on average."}, "notes": ["Charges from +2 to −4 were calculated, in a supercell of 76 atoms whose images lie 10.5 Å apart. There, at one k-point, VASP relaxed 14 defect structures with PBEsol, and then, with r²SCAN, the best at each charge that the defect held. A relaxation stops, often at its first step in the second functional, once it is predicted to gain under 4 meV more in the first or 8 meV in the second, and that gain is counted. One that runs out of steps may have up to 50 meV left. The size correction (after Kumagai and Oba) uses a static permittivity of 15.5.", "The study in r²SCAN has these doubts. A charge more negative than −2 would be unusual for this defect, and isn't counted. Its last electrons may be trapped on the host's atoms beside it. Whether a charge more negative than 0 is stable isn't known, since that turns on an energy that this method can't give. The hybrid ran only on its structures, so a level beside a charge of −3 isn't settled here either.", "Only the nearest neighbours are listed, so longer bonds may be left out.", "In such a compound of Bi, HSE06's gap may be too wide as well as too narrow, and the levels' depths err with it.", "The remaining notes are on the crystal's structure and ground state.", "With spin–orbit coupling a gap in r²SCAN is usually too narrow, so it needn't be nearer the real one than the gap without."], "caution": "Some of these results are doubtful; see the notes after them.", "structure": {"cell": {"a": 10.543}, "sites": [["Bi", "16c", 0.0865, 0.0865, 0.0865], ["Ge", "12a", 0.375, 0, 0.25], ["O", "48e", 0.0383, 0.1238, 0.6804]], "relaxed_in": "r²SCAN", "starting_structure": "a measured one from the Crystallography Open Database"}, "values": {"host_band_gap_eV": 4.96, "stable_charges": [2, 0], "further_charges_may_be_stable": true, "transition_levels": [{"charges": "+2/0", "above_valence_band_eV": 2.03, "below_conduction_band_eV": 2.93}]}, "ground_state": {"method": "r²SCAN", "program": "our DFT code", "energy_above_hull_meV_per_atom": 0, "magnetic_order": "none"}, "notes_on_the_results": {"notes": ["VASP then ran HSE06 on seven of the defect's structures and on the perfect cell, with the atoms held. Those are the states that were stable in r²SCAN or might become so, and the hybrid hasn't tested any other charge. The valence-band top is the perfect cell's highest level, moved by r²SCAN's step from its k-point to the true top, and the gap of 5.0 eV is HSE06's by our DFT code. These values leave out spin–orbit coupling, which narrows the ground state's gap by 0.47 eV.", "As the Fermi level rises through the gap, the defect's charge seems to go from +2 to 0, then −3, then −4. (+2/0) lies 2.03 eV above the valence-band top and 2.93 eV below the conduction-band bottom. It takes more than one electron at once (negative U), and there the charge +1 lies 0.46 eV higher. (0/−3) isn't settled, and came out 3.97 eV above the valence-band top and 0.99 eV below the conduction-band bottom. It takes more than one electron at once (negative U), and there the charge −1 lies 0.32 eV higher and −2 lies 0.06 eV higher. (−3/−4) isn't settled, and came out 4.90 eV above the valence-band top and 0.06 eV below the conduction-band bottom.", "Counting from the valence-band top, the study from r²SCAN's energies, in the same gap, has (+2/0) at 1.93 eV; (0/−3) at 3.87 eV; (−3/−4) at 4.95 eV. Not all of that study's levels are settled.", "At a charge of +2, one Ge atom nearby moves 1.0 Å away from the site, and then has 4 O at 1.74 to 1.96 Å. At a charge of 0, its nearest Ge (at first 1.75 Å away) moves about 0.35 Å inwards. At a charge of −3, with one unpaired electron and 40% of the atoms' spin on one Bi, one O atom nearby moves 1.6 Å, and then has 1 Ge at 1.89 Å and 2 Bi at 2.30 Å. At a charge of −4, one O atom nearby moves 1.3 Å, and then has 1 Ge at 1.88 Å and 1 Bi at 2.21 Å, while one other O atom moves 0.7 Å away from the site.", "So near the conduction-band bottom, and at so high a charge, (−3/−4) may not lie in the gap at all, given the error of the correction for the cell's size.", "The remaining notes are on the crystal's structure and ground state.", "The ground state's band edges weren't searched for again with spin–orbit coupling, so its gap with that may be too wide.", "Without spin–orbit coupling, a wide gap in r²SCAN of an oxide of Bi is typically within about 10% of the measured edge of absorption."]}, "run_times": {"this_property": ["Our DFT code, HSE06 single point with band energies (38 atoms, 2×2×2 k-mesh, bands at 2 k-points): 2.6 min on 16 vCPUs (Intel Xeon).", "Our DFT code, r²SCAN single point with band energies (38 atoms, 32 k-points, bands at 4 k-points): 48 s on 4 vCPUs (Intel Xeon).", "Our DFT code, r²SCAN DFPT Γ-point phonons, permittivity and Born charges with their ground state (38 atoms, 3×3×3 k-mesh): 12 min on 16 vCPUs (Intel Xeon).", "pydefect, finite-size charge corrections, 24 runs: 2 to 3 s each on 4 vCPUs, summing to 54 s.", "Its runs, timed or not, include those on the perfect crystal, and the semilocal search for the defect's structures."]}}